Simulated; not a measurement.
{"formula": "Cu3AuS2", "space_group": "P1", "property": "Bader charges", "method": {"name": "r²SCAN, with Bader's analysis of the density", "program": "our DFT code", "known_error": "In our tests on over 100 crystals, our DFT code's and VASP's mean charges of an element differed by 0.01 e in the median, and by about 0.3 e at most, in perchlorates, where our DFT code's match a calculation with all the electrons."}, "notes": ["A Bader charge is not an oxidation state: in a salt it's usually smaller, and in an alloy it also counts how the atoms share the space.", "Our own script averages the atoms' charges, and gives any maximum of the density on a bond between two like atoms of a non-metal or metalloid to those atoms.", "The values leave out spin–orbit coupling.", "The remaining notes are on the crystal's structure and ground state.", "r²SCAN puts Cu's and Ag's filled d levels too high, so such a compound's gap is typically 0.6 to 1.1 eV too narrow, and can close."], "values": {"mean_charges_e": {"Cu": 0.48, "Au": -0.01, "S": -0.71}, "mean_basin_volumes_Å3": {"Cu": 13.8, "Au": 24.3, "S": 19.8}}, "structure": {"cell": {"a": 4.015, "b": 4.547, "c": 5.902, "alpha": 86.36, "beta": 88.67, "gamma": 77.95}, "sites": [["Cu", "1a", 0, 0, 0], ["Cu", "1a", 0.2867, 0.4772, 0.5858], ["Cu", "1a", 0.5649, 0.4271, 0.1937], ["Au", "1a", 0.7389, 0.9255, 0.5813], ["S", "1a", 0.4462, 0.1893, 0.8871], ["S", "1a", 0.992, 0.6392, 0.2781]], "relaxed_in": "r²SCAN", "starting_structure": "a calculated one from the Alexandria database"}, "ground_state": {"method": "r²SCAN", "program": "our DFT code", "energy_above_hull_meV_per_atom": 48, "magnetic_order": "none"}, "run_times": {"this_property": ["Our DFT code, r²SCAN single point with Bader charges (6 atoms, 360 k-points): 51 s on 4 vCPUs (AMD EPYC)."]}}